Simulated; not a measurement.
{"formula": "Sr6AuAs2N", "space_group": "P2_1/c", "property": "relaxed structure and formation energy", "method": {"name": "r²SCAN+rVV10", "program": "dft"}, "notes": ["A learned potential took the relaxation's first steps, and DFT finished it. No distortion of lower symmetry was looked for, except any that an order of spins or orbitals brings, so the crystal may be unstable against one.", "The values with spin–orbit coupling rest on a further run, with no atom moved. All the others leave it out.", "The hull is built from a list of measured and predicted phases of these elements, in the same method. Most of those were relaxed by a learned potential and then loosely by DFT, which in a few left the potential's cell as it was.", "In our tests the cohesive energies of 22 transition metals missed by 0.4 eV per atom on average, and a compound carries its elements' errors in proportion.", "A label such as Sr1 counts that element's sites, in the structure's order.", "The formation energy is relative to fcc Sr (ferromagnetic in r²SCAN+rVV10, unlike the real metal; the moments lower that metal by about 8 meV per Sr atom), fcc Au, grey As and N₂ molecules.", "Our list of phases has no other structure of this formula, so none was compared."], "caution": "Some of these results are doubtful; see the notes after them.", "values": {"formation_energy_eV_per_atom": -0.975, "energy_above_hull_meV_per_atom": 101, "cohesive_energy_eV_per_atom": 3.61, "band_gap_eV": 0.0, "states_at_fermi_level_per_eV_per_atom": 0.13, "unenhanced_sommerfeld_coefficient_mJ_per_K2_per_mol_of_atoms": 0.31, "density_g_per_cm3": 4.88, "volume_Å3_per_atom": 30.15, "magnetic_order": "none", "formation_energy_with_spin_orbit_eV_per_atom": -0.975, "band_gap_with_spin_orbit_eV": 0.0, "states_at_fermi_level_with_spin_orbit_per_eV_per_atom": 0.1, "dimensions_of_bonding": 3, "is_polar": false, "nearest_neighbours_Å": {"Sr–N": 2.56, "Sr–Au": 3.08, "Sr–As": 3.1}, "neighbours": {"Sr1": "1 N at 2.65 Å, 1 Au at 3.08 Å and 3 As (1 at 3.10, 1 at 3.25 and 1 at 3.53 Å) [SrNAs₃, with angles of 91 to 152°]", "Sr2": "1 N at 2.68 Å, 1 Au at 3.09 Å, 3 As (1 at 3.23, 1 at 3.26 and 1 at 3.97 Å) and 5 Sr at 3.64 to 3.89 Å", "Sr3": "1 N at 2.56 Å, 2 As at 3.12 and 3.14 Å and 1 Au at 3.15 Å [SrNAs₂, with angles of 95, 107 and 140°]", "Au": "6 Sr (2 at 3.08, 2 at 3.09 and 2 at 3.15 Å) [octahedron, angles 83 to 97°]", "As": "8 Sr (7 at 3.10 to 3.53 and 1 at 3.97 Å)", "N": "6 Sr (2 at 2.56, 2 at 2.65 and 2 at 2.68 Å) [NSr₆ octahedron]"}, "lowest_mixture_of_other_formulas": [{"formula": "Sr3AsN", "space_group": "Pnma", "share_of_atoms": 0.5, "formation_energy_eV_per_atom": -1.138, "structure_is_by_analogy": true}, {"formula": "Sr5As3", "space_group": "P6_3/mcm", "share_of_atoms": 0.267, "formation_energy_eV_per_atom": -1.293, "structure_is_from": "the Materials Project"}, {"formula": "Sr3Au2", "space_group": "R-3", "share_of_atoms": 0.167, "formation_energy_eV_per_atom": -0.659, "structure_is_from": "the Materials Project"}, {"formula": "SrAu", "space_group": "P2_1/m", "share_of_atoms": 0.067, "formation_energy_eV_per_atom": -0.783, "structure_is_from": "the Materials Project"}], "energy_above_that_mixture_meV_per_atom": 101}, "structure": {"cell": {"a": 7.261, "b": 7.983, "c": 12.249, "beta": 121.87}, "sites": [["Sr", "4e", 0.1425, 0.167, 0.4393], ["Sr", "4e", 0.2759, 0.7122, 0.4271], ["Sr", "4e", 0.4206, 0.0547, 0.2729], ["Au", "2a", 0, 0, 0], ["As", "4e", 0.1925, 0.1005, 0.7387], ["N", "2d", 0.5, 0, 0.5]], "relaxed_in": "r²SCAN+rVV10", "before_relaxation": {"source": "a calculated one from the Alexandria database", "space_group": "P2_1/c", "cell": {"a": 7.322, "b": 8.083, "c": 12.467, "beta": 122.09}, "sites": [["Sr", "4e", 0.1421, 0.1643, 0.4377], ["Sr", "4e", 0.2785, 0.7114, 0.4283], ["Sr", "4e", 0.4196, 0.0518, 0.2728], ["Au", "2a", 0, 0, 0], ["As", "4e", 0.194, 0.1021, 0.7402], ["N", "2d", 0.5, 0, 0.5]]}}, "notes_on_the_results": {"notes": ["The states at the Fermi level are averaged over about 0.1 eV. Its bands overlap so little that this average may be what gives it most of them, so they and the Sommerfeld coefficient are only rough.", "Through its 3 As and 1 N, Sr1 shares edges with 6 Sr, and corners with 14 Sr (Sr–As/N–Sr 76 to 180°). Through its 3 As and 1 N, Sr2 shares edges with 5 Sr, and corners with 16 Sr (Sr–N/As–Sr 74 to 180°). Through its 2 As and 1 N, Sr3 shares edges with 3 Sr, and corners with 13 Sr (Sr–N/As–Sr 74 to 180°). That count leaves out Au.", "No moments survive from a start with parallel spins.", "Any gap is under 0.05 eV, as the valence and conduction bands touch or nearly do.", "With spin–orbit coupling any gap is at most 0.04 eV.", "Its bands, in r²SCAN+rVV10, touch or overlap only slightly, and that functional can close a real gap."], "on_the_method": {"known_error": "On compounds with a large volume per atom in our tests, it missed measured formation enthalpies by 0.06 eV per atom and volumes by 1.7% on average. Its competing phases and elements may have used any of our builds. Put on one zero, their energies agreed within 0.13 meV per atom in nine of ten, but about one magnetic run in fifty ended in another state."}}, "run_times": {"relaxation_and_ground_state": ["The learned potential PET-MAD, first guess at the structure, which DFT may not use (20 atoms): 19 s on 4 vCPUs (Intel Xeon).", "r²SCAN+rVV10 single point, 4 runs (20 atoms): from 12 s (60 k-points, light settings) to 40 s (24 k-points, spin-polarised) on 16 vCPUs (Intel Xeon), summing to 1.8 min.", "r²SCAN+rVV10 relaxation (20 atoms, 72 k-points, 6 steps): 84 s on 16 vCPUs (Intel Xeon).", "r²SCAN+rVV10 single point with band energies, 3 runs (20 atoms, 80 k-points): from 27 s (bands at 31 k-points) to 50 s (bands at 146 k-points) on 16 vCPUs (Intel Xeon), summing to 1.9 min.", "r²SCAN+rVV10 single point with density of states (20 atoms, 36 k-points, 288-point k-mesh for the density of states): 41 s on 16 vCPUs (Intel Xeon).", "r²SCAN+rVV10+SOC single point with density of states (20 atoms, 36 k-points, 288-point k-mesh for the density of states): 7.5 min on 16 vCPUs (AMD EPYC).", "r²SCAN+rVV10+SOC single point with band energies (20 atoms, 36 k-points, bands at 16 k-points): 33 s on 16 vCPUs (AMD EPYC).", "Together these used 3.7 vCPU-hours."]}}